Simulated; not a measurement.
{"formula": "KSbCl6", "space_group": "C2/c", "property": "effective masses", "method": {"name": "r²SCAN+rVV10 without spin–orbit coupling or phonons, as the bare bands' conductivity masses, averaged over each edge's carriers at 300 K", "program": "The DFT code and BoltzTraP2 26.3.1", "known_error": "We have no test on bands as narrow as its holes', whose masses depend strongly on the functional, and whose real carriers often hop as small polarons, while in our tests the electrons' masses of 12 semiconductors were 8% off HSE06's."}, "notes": ["A carrier's mass is the harmonic mean over directions.", "The distance to the next band is the least at one k-point, among the states within 0.1 eV of the edge.", "Coordinates of k are in the reciprocal axes of the conventional cell.", "The remaining notes are on the crystal's structure and ground state.", "The gap of a halide in r²SCAN+rVV10 is typically 25 to 35% too narrow, by our tests."], "caution": "The crystal's structure or ground state is in some doubt; see the notes after the results.", "values": {"electron_mass_mₑ": 1.2, "electron_masses_by_direction_mₑ": {"along b": 1.0, "at 15° from the normal to the ab plane": 1.1, "at 15° from a": 1.6}, "electron_density_of_states_mass_mₑ": 1.1, "effective_density_of_conduction_states_at_300_K_per_cm3": 3e+19, "conduction_bottom_at": "Γ", "distance_to_the_next_conduction_band_eV": 0.33, "hole_mass_mₑ": 12, "hole_masses_by_direction_mₑ": {"along a": 9.7, "along b": 11, "along c": 23}, "hole_density_of_states_mass_mₑ": 14, "effective_density_of_valence_states_at_300_K_per_cm3": 1.3e+21, "valence_top_at": "zone-boundary point k = (0.5, 0.5, 0)", "distance_to_the_next_valence_band_eV": 0.0}, "structure": {"cell": {"a": 9.74, "b": 9.008, "c": 10.451, "beta": 90.98}, "sites": [["K", "4e", 0, 0.5242, 0.25], ["Sb", "4c", 0.25, 0.25, 0], ["Cl", "8f", 0.0188, 0.1922, 0.9422], ["Cl", "8f", 0.1962, 0.2286, 0.2223], ["Cl", "8f", 0.1938, 0.4906, 0.5025]], "relaxed_in": "r²SCAN+rVV10", "starting_structure": "a calculated one from the Alexandria database"}, "ground_state": {"method": "r²SCAN+rVV10", "program": "dft", "energy_above_hull_meV_per_atom": 0, "magnetic_order": "none"}, "notes_on_the_results": {"notes": ["The remaining notes are on the crystal's structure and ground state.", "The crystal's relaxation moved far from the starting structure."]}, "run_times": {"this_property": ["r²SCAN+rVV10 single point with band energies, 5 runs (16 atoms, 24 k-points): from 7 s (bands at 42 k-points) to 40 s (bands at 244 k-points) on 16 vCPUs, summing to 1.9 min.", "BoltzTraP2, band interpolation and Boltzmann transport (16 atoms, 12 bands, 376 irreducible k-points): 7 s on 4 vCPUs (AMD EPYC).", "Together these used 30 vCPU-minutes."]}}